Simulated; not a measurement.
{"formula": "Sr6RhPt2", "space_group": "P-31m", "property": "optical response and colour of a metal", "method": {"name": "r²SCAN", "program": "dft", "known_error": "In our tests on 21 metals, its reflectance near 633 nm missed the measured one by 4 percentage points in the median, but by 19 to 28 in copper, TiN and AuAl₂, and in an earlier test by 38 in VN."}, "notes": ["The spectrum is that of independent particles, without local fields or spin–orbit coupling. The free electrons' damping isn't calculated, but taken as 0.1 eV. The transitions between bands are smeared by 0.1 eV, and their lifetimes, which would smooth peaks and dips, are left out.", "A reflectance is a flat surface's at normal incidence, and the colour is that of its mirror reflection in daylight. They and ε are means over polarisations. The film is free-standing and has that mean ε, and the sunlight is AM1.5G. The sphere is far smaller than the wavelength, and a value for a range is a mean over photon energy. The dip is the lowest clear local minimum from 390 to 750 nm, and its place is only rough.", "The lowest plasmon is taken as the first energy at which ε₁ rises through zero with an ε₂ under 2, or under 5 if that zero is sharp. The strongest peak of energy loss can lie far higher."], "values": {"unscreened_plasma_energy_of_free_electrons_eV": 2.4, "polarisation_of_plasmon_and_onset": "none, as they are those of the mean ε", "lowest_plasmon_eV": 6.81, "interband_onset_eV": null, "reflectance_percent": {"450 nm": 34, "550 nm": 43, "633 nm": 48, "650 nm": 49}, "permittivity_at_633_nm": {"ε1": -2.9, "ε2": 8.7}, "dip_in_reflectance": {"wavelength_nm": 420, "reflectance_percent": 33}, "interband_ε2": {"0.5 eV": 34, "0.75 eV": 33, "1 eV": 22, "1.25 eV": 18, "1.5 eV": 14, "2 eV": 8.4, "3 eV": 6.1, "5 eV": 3.3}, "plasmonic_quality_−ε1/ε2_at_633_nm": 0.34, "colour_CIELAB": {"L*": 72, "a*": 2, "b*": 12, "C*": 12}, "sunlight_absorbed_by_an_opaque_piece_percent": 50, "daylight_through_a_10_nm_film_percent": 51, "width_of_hyperbolic_range_eV": 0.0, "absorption_of_a_small_sphere_in_water_um2_per_um3": {"400 to 700 nm": 32, "700 to 1350 nm": 9.4}, "mean_interband_ε2_from_800_to_2500_nm": 24}, "structure": {"cell": {"a": 7.371, "c": 7.004}, "sites": [["Sr", "6k", 0.33, 0, 0.2529], ["Rh", "1a", 0, 0, 0], ["Pt", "2d", "1/3", "2/3", 0.5]], "relaxed_in": "r²SCAN", "starting_structure": "a calculated one from the Alexandria database"}, "ground_state": {"method": "r²SCAN", "program": "dft", "energy_above_hull_meV_per_atom": 47, "magnetic_order": "none"}, "notes_on_the_results": {"notes": ["The mean ε₁ first rises through zero at 0.52 eV, but with an ε₂ of 37 that is too damped to count as a plasmon. The lowest zero that is sharp, or has little loss, is the plasmon at 6.81 eV. By axis, the lowest plasmons are: 6.43 eV (a zero at 0.52 eV is too damped) across c and 7.00 eV (a zero at 2.85 eV is too damped) along c.", "The mean ε₂ of the transitions between bands is already over 1 at 0.3 eV, the lowest energy that is looked at, so no onset is given. A clear window, in which it stays under 1 just above the plasmon, is looked for only where the plasmon lies under 5 eV.", "At 633 nm, depending on the polarisation, it reflects 46% across c and 52% along c, a contrast of 6 points.", "The absorption of a small sphere of it in water has no strong, clear peak between 0.5 and 5 eV, but rises to 95 μm² per μm³ by 5 eV. The sphere's plasmon needs ε₁ near −3.5 and a small ε₂.", "From 4.06 eV to 4.82 eV, ε₁ is negative for one polarisation and positive for another, and that is the widest of several such stretches. But to count as hyperbolic it has to be larger in size than ε₂ in both, and no such range is 0.05 eV wide. Within that stretch it comes nearest at 4.53 eV, where ε is −0.63 + 3.7i across c and 0.62 + 3.5i along c."]}, "run_times": {"this_property": ["r²SCAN single point with independent-particle optics (9 atoms, 6×6×6 k-mesh, 189 bands, k·p interpolation between the k-points): 2.0 min on 4 vCPUs (AMD EPYC)."]}}